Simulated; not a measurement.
{"formula": "BaLaMg2Sn2", "space_group": "P-3m1", "property": "optical response and colour of a metal", "method": {"name": "r²SCAN", "program": "dft", "known_error": "In our tests on 21 metals, its reflectance near 633 nm missed the measured one by 4 percentage points in the median, but by 19 to 28 in copper, TiN and AuAl₂, and in an earlier test by 38 in VN."}, "notes": ["The spectrum is that of independent particles, without local fields or spin–orbit coupling. The free electrons' damping isn't calculated, but taken as 0.1 eV. The transitions between bands are smeared by 0.1 eV, and their lifetimes, which would smooth peaks and dips, are left out.", "A reflectance is a flat surface's at normal incidence, and the colour is that of its mirror reflection in daylight. They and ε are means over polarisations. The film is free-standing and has that mean ε, and the sunlight is AM1.5G. The sphere is far smaller than the wavelength, and a value for a range is a mean over photon energy.", "r²SCAN misplaces the f levels of La, so the transitions from or to them are unreliable.", "The lowest plasmon is taken as the first energy at which ε₁ rises through zero with an ε₂ under 2, or under 5 if that zero is sharp. The strongest peak of energy loss can lie far higher. Over 8 eV ε₁ often grazes zero, so the plasmon can be many eV wide, and another zero could have counted. Its energy hasn't been tested against measurement."], "structure": {"cell": {"a": 5.008, "c": 8.635}, "sites": [["Ba", "1a", 0, 0, 0], ["La", "1b", 0, 0, 0.5], ["Mg", "2d", "1/3", "2/3", 0.3027], ["Sn", "2d", "1/3", "2/3", 0.7255]], "relaxed_in": "r²SCAN", "starting_structure": "a calculated one from the Alexandria database"}, "values": {"unscreened_plasma_energy_of_free_electrons_eV": 2.68, "least_unscreened_plasma_energy_over_polarisations_eV": 1.24, "polarisation_of_plasmon_and_onset": "across c", "lowest_plasmon_eV": 11.2, "interband_onset_eV": null, "reflectance_percent": {"450 nm": 49, "550 nm": 45, "633 nm": 44, "650 nm": 44}, "permittivity_at_633_nm": {"ε1": 6.0, "ε2": 15}, "interband_ε2": {"0.5 eV": 23, "0.75 eV": 18, "1 eV": 13, "1.25 eV": 18, "1.5 eV": 17, "2 eV": 15, "3 eV": 12, "5 eV": 6.4}, "colour_CIELAB": {"L*": 73, "a*": -1, "b*": -3, "C*": 3}, "sunlight_absorbed_by_an_opaque_piece_percent": 53, "daylight_through_a_10_nm_film_percent": 28, "width_of_hyperbolic_range_eV": 0.11, "absorption_of_a_small_sphere_in_water_um2_per_um3": {"400 to 700 nm": 15, "700 to 1350 nm": 5.8}, "mean_interband_ε2_from_800_to_2500_nm": 18}, "ground_state": {"method": "r²SCAN", "program": "dft", "energy_above_hull_meV_per_atom": 64, "magnetic_order": "none"}, "notes_on_the_results": {"notes": ["The free electrons' plasma energy is 2.68 eV (3.2 across c and 1.2 along c). The plasmon is given for light polarised across c, where the crystal conducts best. That polarisation's ε₁ first rises through zero at 0.65 eV, but with an ε₂ of 17 that is too damped to count as a plasmon. The lowest zero that is sharp, or has little loss, is the plasmon at 11.20 eV.", "Up to 8 eV, the mean ε₂ of the transitions between bands has local peaks of 24 at 0.6 eV and 18 at 1.3 eV. For light polarised across c, the ε₂ of the transitions between bands is already over 1 at 0.3 eV, the lowest energy that is looked at, so no onset is given. A clear window, in which it stays under 1 just above the plasmon, is looked for only where the plasmon lies under 5 eV.", "At 633 nm, depending on the polarisation, it reflects 42% across c and 48% along c, a contrast of 6 points.", "The absorption of a small sphere of it in water has no strong, clear peak between 0.5 and 5 eV, but rises to 82 μm² per μm³ by 5 eV. The sphere's plasmon needs ε₁ near −3.5 and a small ε₂.", "From 0.3 eV, the lowest energy that is looked at, to 0.41 eV the crystal is hyperbolic: ε₁ is negative for one polarisation and positive for another, and in both larger in size than ε₂. The loss matters least at 0.32 eV, where ε is −62 + 36i across c and 38 + 28i along c. Its upper end is set by the positive ε₁, and just beyond it ε is 38 + 40i along c."]}, "run_times": {"this_property": ["r²SCAN single point with independent-particle optics (6 atoms, 375 k-points, 105 bands, k·p interpolation between the k-points): 59 s on 4 vCPUs (AMD EPYC)."]}}